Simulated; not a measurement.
{"material": "amorphous Hf₅₂Al₄₈ oxynitride with 50% N", "nominal_atomic_percent": {"Al": 19.93, "Hf": 21.59, "N": 29.24, "O": 29.24}, "how_its_cells_were_made": "The learned potential PET-MAD-S 1.6 cooled 6 melts of about 100 atoms (starting temperature 4000 to 4400 K) at 89 to 97 K/ps, with its pressure corrected to DFT's, to 45% of their starting temperature, and then to 300 K in a few ps. VASP, in r²SCAN+rVV10 without spin, then relaxed each glass's atoms and volume at 0 K. Springs kept the hot anions from pairing. So fast a quench leaves more disorder than a real glass has, and the composition may really crystallise or unmix.", "cell": "Number 1 of 6. One cell's values scatter about the glass's.", "atoms_in_the_cell": {"Al": 20, "Hf": 22, "N": 30, "O": 29}, "structure": {"method": "A learned potential's quench, last relaxed in r²SCAN+rVV10 by our DFT code.", "cubic_cell_side_angstrom": 10.639, "positions_angstrom": {"Al": [[5.48, 5.23, 6.32], [9.97, 2.54, 3.29], [4.59, 5.61, 9.23], [9.87, 0.67, 5.12], [6.66, 4.94, 1.15], [2.79, 5.7, 5.16], [4.83, 7.39, 0.54], [4.92, 2.65, 10.2], [7.57, 5.01, 4.0], [7.56, 1.35, 8.6], [7.49, 1.8, 1.05], [7.99, 4.54, 9.42], [8.68, 7.69, 3.49], [6.87, 0.72, 3.82], [3.47, 9.54, 2.29], [9.9, 3.69, 0.95], [1.97, 3.71, 3.15], [10.01, 0.52, 10.4], [0.52, 3.45, 5.88], [5.45, 2.15, 5.73]], "Hf": [[9.5, 6.76, 0.16], [3.88, 8.08, 7.19], [0.18, 3.28, 8.74], [4.75, 2.11, 2.38], [3.19, 2.97, 7.64], [3.78, 10.34, 5.01], [1.69, 8.49, 10.35], [6.74, 7.57, 8.82], [8.88, 6.27, 6.31], [9.67, 8.92, 8.12], [8.22, 3.18, 6.51], [0.52, 9.81, 2.55], [0.52, 6.2, 3.05], [5.46, 7.24, 3.71], [1.14, 8.38, 5.43], [2.1, 5.17, 0.34], [0.98, 6.07, 7.82], [7.91, 9.51, 0.76], [7.12, 9.92, 6.33], [1.62, 0.26, 7.72], [2.28, 1.53, 0.37], [4.67, 10.47, 9.45]], "N": [[10.4, 8.34, 3.73], [0.73, 7.02, 1.17], [7.22, 4.86, 5.82], [0.23, 3.97, 2.53], [10.21, 4.69, 7.0], [2.0, 4.41, 8.61], [8.56, 3.03, 8.59], [0.42, 10.09, 9.18], [2.42, 6.77, 6.65], [6.41, 5.65, 2.81], [8.45, 4.88, 0.51], [6.96, 1.64, 6.73], [4.48, 8.05, 2.17], [2.54, 9.58, 6.46], [6.02, 2.39, 3.95], [6.13, 3.09, 0.91], [0.3, 2.17, 10.59], [9.16, 5.96, 4.15], [3.27, 6.68, 10.23], [8.14, 0.75, 10.3], [1.92, 4.12, 4.94], [8.46, 8.32, 9.75], [9.85, 9.92, 1.1], [10.42, 7.53, 6.71], [5.22, 6.46, 7.71], [3.04, 1.28, 9.0], [2.18, 10.03, 1.04], [1.1, 2.22, 7.22], [9.67, 2.56, 5.13], [5.98, 6.1, 10.41]], "O": [[0.28, 7.38, 9.25], [2.52, 5.17, 2.31], [8.82, 2.51, 1.96], [1.95, 6.91, 4.18], [0.03, 10.23, 6.25], [0.06, 0.88, 3.51], [4.53, 5.84, 4.94], [8.42, 7.67, 1.71], [7.82, 8.05, 7.0], [7.0, 0.38, 2.09], [5.65, 9.42, 7.83], [4.43, 1.02, 0.55], [4.72, 3.66, 6.43], [5.81, 1.44, 9.11], [0.11, 4.86, 10.3], [4.68, 3.88, 8.95], [5.78, 0.04, 5.07], [3.81, 1.41, 6.11], [8.41, 10.52, 7.78], [3.15, 9.08, 8.98], [7.18, 8.2, 4.27], [2.72, 2.24, 2.56], [4.37, 0.21, 3.03], [2.32, 9.55, 3.75], [8.12, 5.96, 8.43], [5.71, 8.84, 10.38], [3.26, 3.35, 0.36], [4.62, 8.46, 5.34], [8.28, 0.06, 4.71]]}}, "density": {"method": "The volume that VASP's r²SCAN+rVV10 gave after the learned potential's quench.", "known_error": "It was 4% from the measured density (root mean square) in 45 oxide glasses and dense films.", "g_per_cm3": 7.38}, "thermal_conductivity": {"method": "Calculated by the harmonic theory of Allen and Feldman, in r²SCAN+rVV10 without spin, by our plane-wave PAW DFT code. That relaxed the cell's atoms again at its volume, to 0.003 eV/Å, and found its force constants by perturbation theory, at 500 eV and Γ. They were interpolated to 4×4×4 wavevectors, with the long-ranged forces of the Born charges. A mode's diffusivity sums its couplings to the others by the heat flux, and we gave that sum's delta function a Gaussian's standard deviation of 1.3 meV, which is four spacings of the lower half of the modes. The modes have Bose–Einstein statistics, and the structure is frozen at every temperature. Anharmonicity, the long free paths of sound waves, any electrons' heat and a film's interfaces are left out.", "known_error": "It usually reads low, and it failed its check on films. For about 55 bulk oxide glasses at room temperature, it gave a median 0.8 of the measured value, and 0.65 to 1.1 for eight in ten. About a quarter of those were measured as diffusivities, which we multiplied by our own heat capacities. For 19 oxide and nitride films the median was 0.8 too, but that range was 0.5 to 1.6, and it predicted the changes between one laboratory's films no better than assuming none. In–Zn and In–Ga–Zn oxides read 0.45 to 0.75, and no oxide of Hf or Zr could be checked. Other temperatures are nearly unchecked, and the cold values can be much lower still, as Si₃N₄'s was at 100 K.", "at_300_k_w_per_m_k": 0.824, "along_x_y_and_z_at_300_k_w_per_m_k": [0.773, 0.82, 0.879], "by_temperature_w_per_m_k": {"100 K": 0.354, "150 K": 0.514, "200 K": 0.645, "250 K": 0.747, "300 K": 0.824, "400 K": 0.924, "500 K": 0.982, "600 K": 1.02}}, "dielectric_response": {"method": "Perturbation theory in r²SCAN+rVV10 by our DFT code, on a shifted 2×2×2 mesh, with the ions' part from the harmonic modes at Γ. One soft mode can dominate that part in a cell.", "known_error": "These weren't themselves checked against measurements. In 356 oxide cells both constants were a median 2% above those of a method in VASP, whose static constant erred by about 25% against measured oxides. That one was 1.6 to 1.8 times too high for five of nine films with much La or Zr, and only 0.4 to 0.6 of the four highest measured constants, those of Nb₂O₅, SrTa₂O₆, LaLuO₃ and a bismuth borate.", "electronic_dielectric_constant": 5.04, "static_dielectric_constant": 19.2, "mean_born_charges_e": {"Al": 2.79, "Hf": 4.7, "N": -2.92, "O": -2.47}}, "run_times": ["r²SCAN+rVV10 relaxation, perturbation theory with a field and Allen–Feldman sums in our DFT code (101 atoms): 649 s on 16 vCPUs (AMD EPYC)."]}